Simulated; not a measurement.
{"formula": "Y3NiAg2In3", "space_group": "P-62m", "property": "orbital make-up of the electronic states", "method": {"name": "r²SCAN, with Löwdin's projections of the states", "program": "our DFT code", "known_error": "In our tests on 61 crystals, our DFT code and VASP agreed within 0.05 eV on a centre and 1 point on a share nine times in ten, but another choice of orbitals often changes a share by 10 to 60% of itself, and typically moves a centre by 0.1 eV, or by 0.3 for an early metal's d and 0.7 for a metal's p."}, "notes": ["Our DFT code projects the states on free atoms' orbitals, made orthogonal by Löwdin's method, and our own script averages over energy, so counts and shares are approximate.", "A shell's centre is the mean energy of the middle 80% of its filled states, over all its element's atoms, and its marks are the means around their 10% and 90% points. Its count includes its share of the bonds, so a formally empty shell has one too.", "Energies are from the Fermi level, and states are counted down to −12 eV, or −17 for Y 4d, In 5s and In 5p. A shell may have gaps between its marks, so its centre is a mean and needn't be a level. Weight in a distant band can pull a mark far out, and the centre too.", "Densities of states are of both spins, and are converged to about 5%, except beside narrow peaks and in dips. Those at the Fermi level are averaged over about 0.1 eV, so beside a steep edge they take in its tail.", "The rest of the states lies in shells that aren't named, such as most elements' outer s, or in no orbital, as between the atoms. Most metals' empty p shells aren't projected on, so their neighbours' counts and shares take in part of that weight.", "The d shell of Y is wide enough to take in part of the neighbours' states, so its weight in the filled states and at the Fermi level can be too high.", "These states are calculated without spin–orbit coupling, which would split In 5p."], "values": {"filled_shells": {"Y 4d": {"electrons_per_atom": 2.1, "centre_eV": -2.03, "lower_mark_eV": -5.8, "upper_mark_eV": -0.2}, "Ni 3d": {"electrons_per_atom": 8.9, "centre_eV": -1.54, "lower_mark_eV": -2.4, "upper_mark_eV": -0.8}, "Ag 4d": {"electrons_per_atom": 9.7, "centre_eV": -5.41, "lower_mark_eV": -5.8, "upper_mark_eV": -4.9}, "In 5s": {"electrons_per_atom": 1.2, "centre_eV": -5.79, "lower_mark_eV": -7.9, "upper_mark_eV": -2.4}, "In 5p": {"electrons_per_atom": 2.5, "centre_eV": -2.37, "lower_mark_eV": -5.8, "upper_mark_eV": -0.3}}, "states_at_the_fermi_level_per_eV_per_atom": 0.59, "mean_states_per_eV_per_atom_in_ranges_from_the_fermi_level": {"−1.5 to 0 eV": 0.82, "−0.3 to 0 eV": 0.8, "0 to 0.3 eV": 0.48, "0 to 1.5 eV": 0.51}, "shares_at_the_fermi_level_percent": {"Y 4d": 47, "In 5p": 28, "Ni 3d": 8, "Ag 4d": 2, "In 5s": 2, "the rest": 13}, "states_at_the_fermi_level_per_eV_per_atom_of_its_element": {"Y 4d": 0.84, "Ni 3d": 0.43, "Ag 4d": 0.05, "In 5s": 0.027, "In 5p": 0.49}}, "structure": {"cell": {"a": 7.658, "c": 3.91}, "sites": [["Y", "3f", 0.3991, 0, 0], ["Ni", "1a", 0, 0, 0], ["Ag", "2d", "1/3", "2/3", 0.5], ["In", "3g", 0.7549, 0, 0.5]], "relaxed_in": "r²SCAN", "starting_structure": "a calculated one from the Open Quantum Materials Database"}, "ground_state": {"method": "r²SCAN", "program": "our DFT code", "energy_above_hull_meV_per_atom": 0, "magnetic_order": "none"}, "notes_on_the_results": {"notes": ["Within 1.5 eV of the Fermi level the density of states, per eV and atom and averaged over about 0.1 eV, is highest (1.82) at the lower end of that range. Within 1.5 eV of the Fermi level it is lowest (0.37) at +0.40 eV."]}, "run_times": {"this_property": ["Our DFT code, r²SCAN single point with density of states (9 atoms, 324 k-points, 1,700-point k-mesh for the density of states): 26 s on 16 vCPUs (AMD EPYC)."]}}